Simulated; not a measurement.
{"formula": "CeAg8Se6", "space_group": "R-3", "property": "Bader charges", "method": {"name": "r²SCAN, with Bader's analysis of the density", "program": "our DFT code", "known_error": "In our tests on over 100 crystals, our DFT code's and VASP's mean charges of an element differed by 0.01 e in the median, and by about 0.3 e at most, in perchlorates, where our DFT code's match a calculation with all the electrons."}, "notes": ["Sites are numbered by element in the order of the structure's list, and are given only where an element's atoms differ by 0.05 e or more.", "A Bader charge is not an oxidation state: in a salt it's usually smaller, and in an alloy it also counts how the atoms share the space.", "Our own script averages the atoms' charges, and gives any maximum of the density on a bond between two like atoms of a non-metal or metalloid to those atoms.", "The remaining notes are on the crystal's structure and ground state.", "r²SCAN leaves the 4f electron of trivalent Ce at the Fermi level, which can make an insulator a metal. A partly filled 4f shell has several states in r²SCAN, and a calculation can end in one that is up to 0.1 eV per atom above the lowest.", "r²SCAN puts Cu's and Ag's filled d levels too high, so such a compound's gap is typically 0.6 to 1.1 eV too narrow, and can close."], "caution": "The crystal's structure or ground state is in some doubt; see the notes after the results.", "structure": {"cell": {"a": 7.529, "c": 21.398}, "sites": [["Ag", "6c", 0, 0, 0.4263], ["Ag", "18f", 0.033, 0.2559, 0.1418], ["Ce", "3a", 0, 0, 0], ["Se", "18f", 0.0075, 0.6523, 0.4038]], "relaxed_in": "r²SCAN", "starting_structure": "a calculated one from the Alexandria database"}, "values": {"mean_charges_e": {"Ag": 0.26, "Ce": 1.81, "Se": -0.64}, "charges_of_unlike_sites_e": {"Ag1": 0.31, "Ag2": 0.24}, "mean_basin_volumes_Å3": {"Ag": 19.3, "Ce": 19.6, "Se": 29.4}}, "ground_state": {"method": "r²SCAN", "program": "our DFT code", "energy_above_hull_meV_per_atom": 12, "magnetic_order": "none"}, "notes_on_the_results": {"notes": ["The remaining notes are on the crystal's structure and ground state.", "Its Ce comes out tetravalent, with no moment, which is doubtful in a compound without N, O, F or Cl: in our tests Ce was trivalent in all 30 such compounds that had a gap and a measured structure, though most of their formulas ask for that. So the real crystal, if it exists, may have moments on Ce, and then a narrower gap or none, whatever the method's usual error."]}, "run_times": {"this_property": ["Our DFT code, r²SCAN single point with Bader charges (15 atoms, 5×5×5 k-mesh): 1.9 min on 4 vCPUs (Intel Xeon)."]}}